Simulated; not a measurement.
{"formula": "LaSc2Pd", "space_group": "P4/mmm", "property": "relaxed structure and formation energy", "method": {"name": "r²SCAN", "program": "dft", "known_error": "On alloys and other crystals with few anions or none in our tests, it missed measured formation enthalpies by 0.05 eV per atom and volumes by 1.5% on average. Its competing phases and elements may have used any of our builds. Put on one zero, their energies agreed within 0.13 meV per atom in nine of ten, but about one magnetic run in fifty ended in another state."}, "notes": ["A learned potential took the relaxation's first steps, and DFT finished it. No distortion of lower symmetry was looked for, except any that an order of spins or orbitals brings, so the crystal may be unstable against one.", "The hull is built from a list of measured and predicted phases of these elements, in the same method. Most of those were relaxed by a learned potential and then loosely by DFT, which in a few left the potential's cell as it was.", "In our tests the cohesive energies of 22 transition metals missed by 0.4 eV per atom on average, and a compound carries its elements' errors in proportion.", "The states at the Fermi level are averaged over about 0.1 eV.", "The formation energy is relative to double hcp La, hcp Sc (ferromagnetic in r²SCAN, unlike the real metal; the moments lower that metal by about 40 meV per Sc atom) and fcc Pd (ferromagnetic in r²SCAN, unlike the real metal; the moments lower that metal by about 10 meV per Pd atom).", "Our list of phases has no other structure of this formula, so none was compared."], "caution": "Some of these results are doubtful; see the notes after them.", "values": {"formation_energy_eV_per_atom": -0.411, "energy_above_hull_meV_per_atom": 85, "cohesive_energy_eV_per_atom": 4.43, "band_gap_eV": 0.0, "states_at_fermi_level_per_eV_per_atom": 0.53, "unenhanced_sommerfeld_coefficient_mJ_per_K2_per_mol_of_atoms": 1.25, "density_g_per_cm3": 5.84, "volume_Å3_per_atom": 23.83, "magnetic_order": "antiferromagnetic", "kind_of_order_is_decided_in_this_method": true, "net_moment_μB_per_formula_unit": 0.0, "dimensions_of_bonding": 3, "is_polar": false, "nearest_neighbours_Å": {"Sc–Pd": 2.86, "La–La": 3.41}, "neighbours": {"La": "4 La at 3.41 Å and 8 Sc at 3.51 Å [cuboctahedron]", "Sc": "4 Pd at 2.86 Å, 5 Sc (1 at 3.10 and 4 at 3.41 Å) and 4 La at 3.51 Å", "Pd": "8 Sc at 2.86 Å [cube]"}, "shortest_distances_of_other_pairs_Å": {"Pd–Pd": 3.41}, "lowest_mixture_of_other_formulas": [{"formula": "Sc2Pd", "space_group": "Fd-3m", "share_of_atoms": 0.75, "formation_energy_eV_per_atom": -0.662, "structure_is_from": "the Materials Project"}, {"formula": "La", "share_of_atoms": 0.25}], "energy_above_that_mixture_meV_per_atom": 85}, "structure": {"cell": {"a": 3.406, "c": 8.219}, "sites": [["La", "1a", 0, 0, 0], ["Sc", "2h", 0.5, 0.5, 0.3114], ["Pd", "1b", 0, 0, 0.5]], "relaxed_in": "r²SCAN", "before_relaxation": {"source": "a calculated one from the Alexandria database", "space_group": "P4/mmm", "cell": {"a": 3.403, "c": 8.269}, "sites": [["La", "1a", 0, 0, 0], ["Sc", "2h", 0.5, 0.5, 0.3111], ["Pd", "1b", 0, 0, 0.5]]}}, "notes_on_the_results": {"notes": ["DFT often gives a metal weak moments that the real one lacks, so this one's may not be real."]}, "run_times": {"relaxation_and_ground_state": ["The learned potential PET-MAD, first guess at the structure, which DFT may not use (4 atoms): 9 s on 4 vCPUs (Intel Xeon).", "r²SCAN single point, 14 runs: from 5 s (4 atoms, 384 k-points, light settings) to 24 s (8 atoms, 256 k-points, spin-polarised, light settings) on 4 vCPUs (AMD EPYC), summing to 2.8 min.", "r²SCAN relaxation, 2 runs (4 atoms, 384 k-points): 12 s (5 steps) and 42 s (spin-polarised, 6 steps) on 4 vCPUs (AMD EPYC).", "r²SCAN relaxation, 2 runs (4 atoms, 2,250 k-points): 17 s (5 steps) and 30 s (spin-polarised, 4 steps) on 16 vCPUs (AMD EPYC).", "r²SCAN single point with band energies (4 atoms, 2,250 k-points, bands at 234 k-points, spin-polarised): 25 s on 16 vCPUs (AMD EPYC).", "Together these used 34 vCPU-minutes."]}}